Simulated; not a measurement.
{"formula": "Ba3InSn8", "space_group": "P3m1", "property": "Mössbauer parameters", "of": {"nucleus": "119Sn"}, "method": {"name": "r²SCAN", "program": "dft", "known_error": "In our tests its isomer shifts missed 27 measured ones by 0.12 mm/s on average, and its splittings were typically a quarter off, and too large for tin(II)."}, "notes": ["The parameters are for atoms at rest. Velocities are for the γ ray of 23.87 keV. The splitting has the sign of eQVzz, for the excited level's tabulated quadrupole moment Q of −132 mb (Stone, IAEA, INDC(NDS)-0833, 2021). A site's number counts its element's sites in the structure's order.", "The isomer shift is against CaSnO₃ or SnO₂, from the density at the nucleus by a straight line that is fitted to the measured shifts of 27 sites. How well it ranks similar crystals hasn't been tested.", "Spin–orbit coupling is left out, which can move the gradients at and beside In and Sn. In our tests it moved some heavy elements' by next to nothing, and Bi's in Bi₂Se₃ by over half.", "The remaining notes are on the crystal's structure and ground state.", "r²SCAN puts grey tin, the reference for Sn, about 0.1 eV per atom too far below white tin, the metal (against the real difference in Mehl et al., arXiv:2010.07168). So a metal's formation energy can be about 0.1 eV too high for each Sn atom, as our fit to measured intermetallics also finds, with a wide scatter. That changes its energy above the hull only where elemental Sn is a competing phase."], "caution": "The crystal's structure or ground state is in some doubt; see the notes after the results.", "structure": {"cell": {"a": 6.482, "c": 10.514}, "sites": [["Ba", "1a", 0, 0, 0], ["Ba", "1a", 0, 0, 0.3731], ["Ba", "1b", "1/3", "2/3", 0.5301], ["In", "1b", "1/3", "2/3", 0.9437], ["Sn", "1c", "2/3", "1/3", 0.4491], ["Sn", "1c", "2/3", "1/3", 0.912], ["Sn", "3d", 0.5048, 0.4952, 0.1966], ["Sn", "3d", 0.8457, 0.1543, 0.6917]], "relaxed_in": "r²SCAN", "starting_structure": "a calculated one from the Alexandria database"}, "values": {"sites": {"Sn1": {"isomer_shift_mm_per_s": 2.61, "quadrupole_splitting_mm_per_s": -0.9, "Vzz_1e21_V_per_m2": 10.9, "asymmetry": 0, "Vzz_axis": "along c"}, "Sn2": {"isomer_shift_mm_per_s": 2.81, "quadrupole_splitting_mm_per_s": -0.34, "Vzz_1e21_V_per_m2": 4.06, "asymmetry": 0, "Vzz_axis": "along c"}, "Sn3": {"isomer_shift_mm_per_s": 2.41, "quadrupole_splitting_mm_per_s": -0.96, "Vzz_1e21_V_per_m2": 11.4, "asymmetry": 0.33, "Vzz_axis": "at right angles to c"}, "Sn4": {"isomer_shift_mm_per_s": 2.36, "quadrupole_splitting_mm_per_s": -0.73, "Vzz_1e21_V_per_m2": 8.06, "asymmetry": 0.77, "Vzz_axis": "at 31° to its shortest bond (to Sn)"}}, "mean_isomer_shift_mm_per_s": 2.47}, "ground_state": {"method": "r²SCAN", "program": "dft", "energy_above_hull_meV_per_atom": 134, "magnetic_order": "none"}, "notes_on_the_results": {"notes": ["By Löwdin's projections, Sn1's valence shell holds 1.56 s and 2.44 p electrons, of which the p orbital along the axis of Vzz holds 0.70 electrons, and the two across it 0.87 each on average; Sn3's valence shell holds 1.51 s and 2.59 p electrons, of which the p orbital along the axis of Vzz holds 0.75 electrons, and the two across it 0.92 each on average; Sn4's valence shell holds 1.48 s and 2.59 p electrons, of which the p orbital along the axis of Vzz holds 0.77 electrons, and the two across it 0.91 each on average. These counts move charge from anions to cations, so they compare only between sites with like neighbours, and to about 0.03 electron. In our tests an imbalance of under 0.2 electron followed the gradient poorly. In a few test crystals an s electron was worth about +3.6 mm/s of shift, and a p electron −0.4.", "The remaining notes are on the crystal's structure and ground state.", "The crystal's relaxation moved far from the starting structure."]}, "run_times": {"this_property": ["r²SCAN single point with electric field gradients (12 atoms, 600 k-points): 37 s on 16 vCPUs (Intel Xeon).", "r²SCAN single point with electric field gradients (12 atoms, 288 k-points): 56 s on 4 vCPUs (Intel Xeon).", "r²SCAN single point (12 atoms, 288 k-points): 2.0 min on 4 vCPUs (Intel Xeon).", "Together these used 22 vCPU-minutes."]}}